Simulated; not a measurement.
{"formula": "ScTi2N3", "space_group": "Immm", "property": "electron–phonon coupling and superconductivity", "method": {"name": "Harmonic phonons and their coupling to the electrons by linear response in r²SCAN, without spin–orbit coupling, and then the isotropic Eliashberg equations, with an assumed μ* of 0.13, the conventional value (arXiv:cond-mat/9604124), which we take at the phonons' root mean square energy", "program": "dft", "known_error": "In our tests on 39 superconductors it gave 0.3 to 5.5 times the measured transition temperature, and typically 1.3 times, on 20 its λ was typically 1.5 times the value inferred from experiment, and a few metals that hardly superconduct, or don't, got transitions of up to 12 K."}, "notes": ["The mesh of phonons stands for a supercell 12 Å wide. The electrons' smearing of 0.4 eV, with which the phonons were calculated, can hide a weak charge-density wave. For the sums over the Fermi surface, the phonons and their coupling were interpolated onto a much denser mesh.", "Our own script gets the gap at 0 K, which is Δ and not 2Δ, from the isotropic transition by Mitrović's fit, the coherence length from that gap, and the penetration depth from λ and the plasma energy, as means over directions for a crystal without defects."], "caution": "Some of these results are doubtful; see the notes after them.", "values": {"electron_phonon_coupling_lambda": 0.55, "lambda_by_the_element_that_moves": {"Sc": 0.09, "Ti": 0.28, "N": 0.18}, "three_lowest_branches_share_of_lambda_percent": 37, "most_strongly_coupled_share_of_the_zone_that_gives_half_of_lambda_percent": 40, "superconducting_temperature_K": 4.3, "superconducting_temperature_at_other_mu_star_K": {"0.10": 6.8, "0.16": 2.5}, "superconducting_temperature_anisotropic_K": 4.7, "superconducting_temperature_by_mcmillans_formula_K": 4.9, "superconducting_temperature_by_allen_and_dynes_formula_K": 5.0, "superconducting_gap_meV": 0.66, "gap_spread_percent": 54, "london_penetration_depth_nm": 40, "coherence_length_nm": 130, "sommerfeld_coefficient_with_phonon_enhancement_mJ_per_K2_per_mol_of_formula_units": 7.4, "states_of_both_spins_at_fermi_level_per_eV_per_atom": 0.34, "plasma_energy_eV": 6.1, "root_mean_square_fermi_speed_1e6_m_per_s": 0.65, "coupling_weighted_logarithmic_mean_phonon_energy_meV": 36, "coupling_weighted_root_mean_square_phonon_energy_meV": 44, "lambda_times_mean_square_phonon_energy_meV2": 1100, "phonon_energy_below_which_half_of_lambda_lies_meV": 33, "highest_phonon_energy_meV": 81}, "structure": {"cell": {"a": 3.044, "b": 4.321, "c": 9.139}, "sites": [["Sc", "2a", 0, 0, 0], ["Ti", "4i", 0, 0, 0.3344], ["N", "2d", 0.5, 0, 0.5], ["N", "4j", 0.5, 0, 0.1728]], "relaxed_in": "r²SCAN", "starting_structure": "a calculated one from the Alexandria database"}, "ground_state": {"method": "r²SCAN", "program": "dft", "energy_above_hull_meV_per_atom": 18, "magnetic_order": "none"}, "notes_on_the_results": {"notes": ["The anisotropic transition temperature is from equations that let the gap vary over the Fermi surface, and follow the density of states away from the Fermi level. At a quarter of that temperature, the middle 90% of the states at the Fermi level have gaps of 0.49 to 0.86 meV, a spread of 54% of their mean.", "With an eighth of the points on the mesh for the Fermi surface, λ comes out within 1%, and the transition within 0.1 K. The full mesh's density of states is within 3% of the converged one. The phonons' own mesh wasn't refined. At q = (0, 0.5, 0.5) and q = (0.5, 0, 0.5) in the reciprocal axes of the cell that is given, where a distortion would double the primitive cell, the phonons are merely interpolated, so an instability there could be missed."]}, "run_times": {"this_property": ["r²SCAN single point, 2 runs (6 atoms): 4 s (144 k-points) and 11 s (1,536 k-points) on 4 vCPUs (Intel Xeon).", "r²SCAN relaxation (6 atoms, 576 k-points, 4 steps): 18 s on 4 vCPUs (AMD EPYC 7R13).", "r²SCAN DFPT electron–phonon coupling with its ground state, Boltzmann resistivity and Eliashberg equations (6 atoms, 864 k-points, 32-point q-mesh, 16,384-point fine k- and q-mesh): 49 min on 60 vCPUs (Intel Xeon).", "Together these used 49 vCPU-hours."]}}